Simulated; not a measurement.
{"material": "amorphous As₄₈In₁₇Se₃₅", "nominal_atomic_percent": {"As": 48.0, "In": 17.0, "Se": 35.0}, "how_its_cells_were_made": "A learned potential (a NEP) cooled 6 melts of about 100 atoms (starting temperature 1200 K) at 0.7 K/ps, under 0.3 GPa, and another, PET-MAD, annealed them. VASP, in r²SCAN+rVV10 without spin, then relaxed each glass's atoms and volume at 0 K. The melts were cooled under a load, which was chosen to bring six trial glasses near their measured densities. So fast a quench leaves more disorder than a real glass has, and the composition may really crystallise or unmix.", "cell": "Number 1 of 6. One cell's values scatter about the glass's.", "atoms_in_the_cell": {"As": 47, "In": 17, "Se": 34}, "structure": {"method": "A learned potential's quench, last relaxed in r²SCAN+rVV10 by our DFT code.", "cubic_cell_side_angstrom": 13.845, "positions_angstrom": {"As": [[1.96, 1.45, 4.93], [9.75, 2.86, 2.84], [5.39, 11.89, 11.61], [9.48, 10.9, 1.6], [1.25, 7.22, 9.37], [0.59, 8.59, 12.51], [10.18, 5.26, 10.45], [2.6, 7.77, 11.37], [3.8, 9.49, 9.98], [3.2, 11.83, 10.48], [6.38, 11.0, 0.82], [9.25, 13.28, 2.37], [11.75, 3.49, 4.22], [8.91, 0.94, 0.43], [7.98, 13.01, 12.84], [6.79, 9.63, 4.25], [6.51, 11.8, 3.17], [12.48, 12.97, 0.39], [2.31, 9.03, 8.07], [1.13, 13.06, 5.77], [0.72, 0.9, 2.87], [6.48, 0.3, 11.18], [2.65, 1.21, 1.41], [3.36, 10.33, 13.55], [12.39, 1.54, 5.61], [7.04, 10.81, 6.42], [0.04, 2.39, 7.41], [4.3, 12.43, 0.66], [11.06, 0.69, 12.99], [11.57, 0.0, 2.47], [1.16, 9.82, 0.71], [8.13, 1.69, 4.37], [8.8, 5.55, 5.36], [10.13, 12.62, 11.7], [4.08, 12.03, 3.09], [11.57, 10.09, 2.78], [1.98, 7.79, 1.85], [4.93, 8.96, 1.07], [11.02, 11.05, 13.51], [10.78, 4.32, 6.28], [10.1, 1.92, 6.6], [2.73, 3.63, 2.0], [5.73, 7.85, 12.84], [8.58, 5.02, 2.96], [12.14, 12.12, 4.1], [0.71, 12.29, 3.46], [12.62, 0.55, 8.49]], "In": [[4.88, 3.16, 8.45], [0.13, 4.18, 2.46], [5.27, 4.05, 4.22], [10.4, 10.19, 6.95], [3.0, 6.43, 5.34], [6.69, 4.19, 11.38], [13.34, 2.22, 12.24], [12.84, 7.88, 5.86], [3.33, 2.84, 11.77], [4.26, 13.16, 8.42], [4.18, 9.71, 4.75], [8.23, 9.01, 9.98], [8.98, 6.36, 13.48], [13.27, 5.89, 13.05], [4.36, 0.39, 4.56], [12.92, 8.91, 9.38], [13.44, 4.92, 8.29]], "Se": [[11.14, 7.05, 11.84], [13.58, 6.82, 1.88], [12.35, 3.67, 0.42], [5.83, 0.54, 6.72], [1.77, 0.97, 13.03], [6.05, 1.89, 2.92], [8.0, 8.79, 12.75], [7.4, 3.67, 5.82], [9.31, 3.93, 12.32], [3.04, 11.7, 6.41], [8.11, 6.3, 9.75], [7.3, 2.83, 9.22], [5.66, 1.95, 12.81], [4.75, 6.37, 3.39], [3.01, 1.56, 9.35], [4.29, 4.95, 10.4], [0.46, 5.74, 5.63], [9.03, 12.13, 5.96], [10.55, 10.18, 9.59], [1.78, 8.79, 4.04], [6.36, 5.69, 13.74], [10.65, 8.66, 4.57], [7.95, 8.74, 7.27], [13.54, 0.12, 10.6], [6.97, 11.41, 9.84], [13.67, 10.5, 11.38], [13.17, 10.22, 6.97], [3.63, 3.94, 6.26], [10.13, 6.49, 1.94], [11.63, 6.84, 8.08], [4.25, 8.01, 7.0], [2.61, 4.68, 13.75], [0.24, 4.38, 10.93], [10.45, 1.58, 8.94]]}}, "density": {"method": "The volume that VASP's r²SCAN+rVV10 gave after the learned potential's quench.", "known_error": "It was about 4% under the measured density in 32 chalcogenide glasses and films.", "g_per_cm3": 5.1}, "thermal_conductivity": {"method": "Calculated by the harmonic theory of Allen and Feldman, in r²SCAN+rVV10 without spin, by our plane-wave PAW DFT code. That relaxed the cell's atoms again at its volume, to 0.003 eV/Å, and found its force constants by perturbation theory, at 300 eV and Γ. They were interpolated to 4×4×4 wavevectors, with the long-ranged forces of the Born charges. A mode's diffusivity sums its couplings to the others by the heat flux, and we gave that sum's delta function a Gaussian's standard deviation of 0.45 meV, which is four spacings of the lower half of the modes. The modes have Bose–Einstein statistics, and the structure is frozen at every temperature. Anharmonicity, the long free paths of sound waves, any electrons' heat and a film's interfaces are left out.", "known_error": "It usually reads low, and it failed its check on changes. For about 35 chalcogenide glasses and films at room temperature, it gave a median of about 0.75 of the measured value, and 0.6 to 1.15 for eight in ten. Most bulk selenides read about 0.7, as did Ge₂Sb₂Te₅, the best-measured film, while one laboratory's films and two Te-rich glasses mostly read high. It followed the changes among bulk Ge–Ga–Se glasses, but among like tellurides it did worse than assuming none. Other temperatures are unchecked, and many such glasses soften or crystallise below 600 K.", "at_300_k_w_per_m_k": 0.173, "along_x_y_and_z_at_300_k_w_per_m_k": [0.185, 0.152, 0.182], "by_temperature_w_per_m_k": {"100 K": 0.155, "150 K": 0.166, "200 K": 0.17, "250 K": 0.172, "300 K": 0.173, "400 K": 0.175, "500 K": 0.175, "600 K": 0.176}}, "dielectric_response": {"method": "Perturbation theory in r²SCAN+rVV10 by our DFT code, on one shifted k-point, with the ions' part from the harmonic modes at Γ. One soft mode can dominate that part in a cell.", "known_error": "These weren't checked against measurements, and defect levels in a quenched cell's gap can inflate them. In 99 chalcogenide cells the electronic constant was a median 6% above that of a method in VASP, and the static one 9%. In this cell, the program warned that the k-points may be too few for this response.", "electronic_dielectric_constant": 11.2, "static_dielectric_constant": 19.0, "mean_born_charges_e": {"As": 0.31, "In": 3.32, "Se": -2.09}}, "run_times": ["r²SCAN+rVV10 relaxation, perturbation theory with a field and Allen–Feldman sums in our DFT code (98 atoms): 983 s on 16 vCPUs (AMD EPYC)."]}